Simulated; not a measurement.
{"formula": "AgAlO2", "space_group": "P6_3/mmc", "property": "electric field gradients and quadrupole couplings", "method": {"name": "r²SCAN", "program": "dft", "known_error": "In our tests on 74 crystals, 83 quadrupole couplings of various elements lay typically 10% from the measured ones, and within 25% four times in five, though small ones can be far off."}, "notes": ["The gradients are for atoms at rest. Vzz is the tensor's principal value of largest size. A coupling is the size of eQVzz/h, for the isotope's tabulated quadrupole moment Q (Stone, IAEA, INDC(NDS)-0833, 2021).", "The remaining notes are on the crystal's structure and ground state.", "r²SCAN puts Cu's and Ag's filled d levels too high, so such a compound's gap is typically 0.8 to 1.5 eV too narrow, and can close."], "values": {"sites": {"Ag": {"Vzz_1e21_V_per_m2": -17.1, "asymmetry": 0.0}, "Al": {"Vzz_1e21_V_per_m2": 1.1, "asymmetry": 0.0, "Vzz_axis": "along c", "isotope": "27Al", "quadrupole_coupling_size_MHz": 3.89, "highest_NQR_line_MHz": 1.17}, "O": {"Vzz_1e21_V_per_m2": 3.9, "asymmetry": 0.0, "isotope": "17O", "quadrupole_coupling_size_MHz": 2.41, "highest_NQR_line_MHz": 0.724}}}, "structure": {"cell": {"a": 2.88, "c": 12.26}, "sites": [["Ag", "2c", "1/3", "2/3", 0.25], ["Al", "2a", 0, 0, 0], ["O", "4f", "1/3", "2/3", 0.0779]], "relaxed_in": "r²SCAN", "starting_structure": "a measured one from the Crystallography Open Database"}, "ground_state": {"method": "r²SCAN", "program": "dft", "energy_above_hull_meV_per_atom": 0, "magnetic_order": "none"}, "notes_on_the_results": {"notes": ["By Löwdin's projections, Al's p orbital along the axis of Vzz holds 0.44 electrons, and the two across it 0.42 each on average. These counts move charge from anions to cations, so they compare only between sites with like neighbours, and to about 0.03 electron. So small an imbalance says little about the gradient."]}, "run_times": {"this_property": ["r²SCAN single point with electric field gradients (8 atoms, 507 k-points): 5 s on 4 vCPUs (Intel Xeon).", "r²SCAN single point (8 atoms, 507 k-points): 4 s on 4 vCPUs (AMD EPYC).", "Together these used 36 vCPU-seconds."]}}